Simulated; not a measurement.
{"formula": "FeP4", "space_group": "C222_1", "property": "Seebeck coefficient against doping and temperature", "of": {"carriers": "electrons"}, "method": {"name": "Boltzmann equation at a constant relaxation time, on HSE06's bands with spin–orbit coupling", "program": "The DFT code and BoltzTraP2 26.3.1", "known_error": "In our only tests with gaps over 1 eV in r²SCAN, on three oxides and TiCoSb, whose gaps reach 2.2 eV, it fell short of all 14 measured coefficients, typically by a third. Our tests had bands that were fitted to HSE06's levels at fewer k-points."}, "notes": ["Each mass is that of one parabolic band with as many electrons and the same conductivity or Seebeck coefficient.", "The values without an axis are for grains of all orientations side by side.", "While one sign of carrier conducts, the coefficient depends on how the relaxation time changes with energy, and not on its length. The second set of values has scattering in proportion to the density of states, which in doped crystals missed measurements by more, nearly always falling short, and sometimes had the wrong sign.", "Doping only moves the Fermi level in the static crystal's bands, which is crude at 10²¹ per cm³. Phonon drag and polarons are left out, and whether the crystal can be so doped or so heated isn't calculated.", "The remaining notes are on the crystal's structure and ground state.", "A real form can lie above another if it is made at high pressure or temperature. DFT can also misrank two forms, as r²SCAN puts rutile above anatase, and hcp Co above bcc.", "r²SCAN puts the magnetic metals Cr, Fe and Co too low in energy beside many of their compounds, so one that has been made can seem unstable, most of all where that element is among its competing phases.", "The gap in r²SCAN is typically 20 to 30% too narrow, by our tests."], "caution": "The crystal's structure or ground state is in some doubt; see the notes after the results.", "values": {"net_doping_per_cm3": [1e+18, 1e+19, 1e+20, 1e+21], "seebeck_coefficient_microvolt_per_K": {"300 K": [-493, -302, -145, -68], "600 K": [-632, -435, -252, -125], "900 K": [-717, -519, -327, -166]}, "seebeck_coefficient_with_scattering_by_density_of_states_microvolt_per_K": {"300 K": [-401, -212, -81, -3], "600 K": [-522, -326, -149, -29], "900 K": [-597, -400, -210, -62]}, "seebeck_coefficient_by_axis_microvolt_per_K": {"a": {"300 K": [-491, -299, -138, -51], "600 K": [-612, -415, -229, -100], "900 K": [-687, -489, -297, -138]}, "b": {"300 K": [-500, -308, -146, -68], "600 K": [-633, -436, -252, -123], "900 K": [-715, -517, -325, -162]}, "c": {"300 K": [-485, -297, -155, -86], "600 K": [-661, -465, -286, -151], "900 K": [-755, -557, -365, -193]}}, "conductivity_over_relaxation_time_1e18_per_ohm_m_s": {"300 K": [0.039, 0.38, 3.7, 32], "600 K": [0.035, 0.35, 3.5, 30], "900 K": [0.031, 0.31, 3.1, 27]}, "conductivity_over_relaxation_time_by_axis_1e18_per_ohm_m_s": {"a": {"300 K": [0.048, 0.47, 4.5, 30], "600 K": [0.04, 0.4, 3.8, 27], "900 K": [0.032, 0.31, 3.0, 23]}, "b": {"300 K": [0.043, 0.43, 4.3, 37], "600 K": [0.041, 0.4, 4.0, 34], "900 K": [0.036, 0.36, 3.5, 31]}, "c": {"300 K": [0.026, 0.25, 2.3, 30], "600 K": [0.025, 0.25, 2.6, 29], "900 K": [0.027, 0.27, 2.7, 28]}}, "undoped_seebeck_coefficient_microvolt_per_K": {"900 K": -166}, "undoped_seebeck_coefficient_with_scattering_by_density_of_states_microvolt_per_K": {"900 K": -343}, "undoped_seebeck_coefficient_by_axis_microvolt_per_K": {"a": {"900 K": -145}, "b": {"900 K": -194}, "c": {"900 K": -154}}, "undoped_conductivity_over_relaxation_time_1e18_per_ohm_m_s": {"900 K": 0.00011}, "undoped_conductivity_over_relaxation_time_by_axis_1e18_per_ohm_m_s": {"a": {"900 K": 0.00012}, "b": {"900 K": 0.00013}, "c": {"900 K": 9.9e-05}}, "undoped_carriers_of_each_sign_per_cm3": {"900 K": 2100000000000000.0}, "fermi_level_above_the_conduction_band_bottom_eV": {"300 K": [-0.07, -0.01, 0.07, 0.25], "600 K": [-0.22, -0.1, 0.03, 0.22], "900 K": [-0.41, -0.23, -0.04, 0.18]}, "conductivity_mass_in_electron_masses": {"300 K": [0.73, 0.73, 0.76, 0.88], "600 K": [0.8, 0.8, 0.82, 0.94], "900 K": [0.9, 0.9, 0.92, 1.0]}, "seebeck_mass_in_electron_masses": {"300 K": [1.0, 1.0, 1.2, 2.3], "600 K": [1.5, 1.5, 1.6, 2.4], "900 K": [1.9, 1.9, 2.0, 2.4]}, "highest_power_factor_over_relaxation_time_1e10_W_per_m_K2_s": {"300 K": 15, "600 K": 47, "900 K": 75}, "doping_at_that_power_factor_per_cm3": {"300 K": 1e+21, "600 K": 1e+21, "900 K": 1e+21}, "seebeck_coefficient_at_that_power_factor_microvolt_per_K": {"300 K": -68, "600 K": -125, "900 K": -166}, "with_a_coefficient_of_at_least_100_microvolt_per_K": {"highest_power_factor_over_relaxation_time_1e10_W_per_m_K2_s": {"300 K": 8.9}, "doping_at_that_power_factor_per_cm3": {"300 K": 2e+20}, "seebeck_coefficient_at_that_power_factor_microvolt_per_K": {"300 K": -101}}, "gap_of_these_bands_eV": 1.81}, "structure": {"cell": {"a": 4.989, "b": 10.205, "c": 5.53}, "sites": [["Fe", "4b", 0, 0.1736, 0.25], ["P", "8c", 0.1802, 0.1823, 0.6339], ["P", "8c", 0.2116, 0.4812, 0.6976]], "relaxed_in": "r²SCAN", "starting_structure": "a measured one from the Crystallography Open Database"}, "ground_state": {"method": "r²SCAN", "program": "dft", "energy_above_hull_meV_per_atom": 27, "magnetic_order": "none"}, "notes_on_the_results": {"notes": ["HSE06's levels were calculated at every k-point. A rough fit to them, from r²SCAN's bands, served only to choose the first of those k-points.", "The bands have a gap of 1.81 eV, against a gap of 1.08 eV in r²SCAN with spin–orbit coupling.", "Within 0.3 eV of their bottom, the conduction bands have minima at the zone-boundary point k = (0, 1, 0.5) (one valley), at Γ (one valley, 0.18 eV higher), at a point near k = (0, 0, 0.29) (2 valleys, in one spin–orbit branch, 0.24 eV higher), at a point near k = (0, 0, 0.29) (2 valleys, in one spin–orbit branch, 0.26 eV higher) and further off at other points. Here k is in the reciprocal axes of the conventional cell. Valleys with a barrier of under 15 meV between them count as one. Where the coupling parts the spins, a valley that is named for a point may lie beside it. Where two bands cross, the interpolation can make the crossing look like a valley.", "The sums count the calculated bands' states within 1.2 eV of the band edges, with BoltzTraP2's limit on the Fermi function's argument (fd._FD_XMAX) set to 60. For the second set, our script finds the mean squared velocity at each energy in bins of 0.005 meV, on up to eight randomly shifted k-meshes.", "BoltzTraP2 interpolated the bands from 313 k-points that symmetry leaves distinct, and misses further points near the edges by about 2 meV. As a check, the sums were repeated with those further points in the interpolation, with other random shifts. That changes the given tables of Seebeck coefficients and conductivities by 2% or less, with a coefficient's size taken as at least 86 μV/K and at most 500.", "The undoped values hang on the gap, and the coefficient above all on the assumption that electrons and holes have the same relaxation time. At 900 K they hold only for a perfect crystal, since a real one's defects can outnumber so few carriers. At 300 and 600 K so few carriers cross the gap that they aren't given.", "The highest power factor is sought among the dopings of 10¹⁷ to 10²¹ per cm³ that give the coefficient the carriers' own sign, and leave the Fermi level within 0.5 eV of the gap. At 300, 600 and 900 K it is still rising at one of those limits. At 300 K its coefficient is under 100 μV/K in size, so the carriers' own conduction of heat would leave a poor thermoelectric.", "The remaining notes are on the crystal's structure and ground state.", "The crystal lies 27 meV per atom above another structure of this formula, a measured one (COD 1539808) in space group C2/c."]}, "run_times": {"this_property": ["r²SCAN+SOC single point with band energies, 7 runs (10 atoms, 72 k-points): from 7 s (bands at 12 k-points) to 32 s (bands at 151 k-points) on 16 vCPUs (AMD EPYC), summing to 1.9 min.", "Gaussian-process model of a hybrid's correction to the bands, 4 runs: 3 to 5 s each on 4 vCPUs (AMD EPYC), summing to 15 s.", "HSE06+SOC single point with band energies, 3 runs (10 atoms, 36 k-points, light settings): from 56 s (bands at 20 k-points) to 75 s (bands at 26 k-points) on 16 vCPUs (AMD EPYC), summing to 3.2 min.", "HSE06+SOC single point with band energies, 3 runs (10 atoms, 36 k-points, light settings): from 2.8 min (bands at 13 k-points) to 19 min (bands at 195 k-points) on 16 vCPUs (Intel Xeon), summing to 33 min.", "BoltzTraP2, band interpolation and Boltzmann transport, 2 runs (10 atoms, 20 bands): 46 s (353 irreducible k-points) and 48 s (313 irreducible k-points) on 4 vCPUs (Intel Xeon).", "BoltzTraP2, band interpolation and search for valleys (10 atoms, 20 bands, 313 irreducible k-points): 6 s on 4 vCPUs (Intel Xeon).", "Together these used 10 vCPU-hours."]}}